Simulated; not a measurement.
{"formula": "BeCdGe2P4", "space_group": "I-4", "property": "point defect", "of": {"defect": "O on P's site"}, "method": {"name": "HSE06 supercell at one k-point, with the atoms held where r²SCAN left them after a search in PBEsol, and corrected for its size", "program": "VASP 6.6.1, with our DFT code for the band gap and the permittivities, and pydefect 0.10.1 for the correction"}, "notes": ["Charges from +1 to −1 were calculated, in a supercell of 48 atoms whose images lie 10.1 Å apart. There, at one mean-value k-point, away from Γ, VASP relaxed twelve defect structures with PBEsol, and then, with r²SCAN, the best at each charge that the defect held. A relaxation stops, often at its first step in the second functional, once it is predicted to gain under 4 meV more in the first or 8 meV in the second, and that gain is counted. One that runs out of steps may have up to 50 meV left. The size correction (after Kumagai and Oba) uses a static permittivity of 12.0 to 12.4 by axis.", "Only the nearest neighbours are listed, so longer bonds may be left out.", "The remaining notes are on the crystal's structure and ground state.", "The gap in r²SCAN is typically 20 to 30% too narrow, by our tests."], "values": {"host_band_gap_eV": 1.72, "stable_charges": [1, 0, -1], "transition_levels": [{"charges": "+1/0", "above_valence_band_eV": 0.26, "below_conduction_band_eV": 1.46}, {"charges": "0/-1", "above_valence_band_eV": 0.68, "below_conduction_band_eV": 1.03}]}, "structure": {"cell": {"a": 5.444, "c": 10.735}, "sites": [["Be", "2a", 0, 0, 0], ["Cd", "2c", 0, 0.5, 0.25], ["Ge", "2b", 0, 0, 0.5], ["Ge", "2d", 0, 0.5, 0.75], ["P", "8g", 0.2247, 0.2538, 0.8854]], "relaxed_in": "r²SCAN", "starting_structure": "a calculated one from the Open Quantum Materials Database"}, "ground_state": {"method": "r²SCAN", "program": "our DFT code", "energy_above_hull_meV_per_atom": 44, "magnetic_order": "none"}, "notes_on_the_results": {"notes": ["VASP then ran HSE06 on four of the defect's structures and on the perfect cell, with the atoms held. Those are the states that were stable in r²SCAN or might become so, and the hybrid hasn't tested any other charge. The valence-band top is the perfect cell's highest level, moved by r²SCAN's step from its k-point to the true top, and the gap of 1.7 eV is HSE06's by our DFT code.", "As the Fermi level rises through the gap, the defect's charge goes from +1 to 0, then −1. (+1/0) lies 0.26 eV above the valence-band top and 1.46 eV below the conduction-band bottom. (0/−1) lies 0.68 eV above the valence-band top and 1.03 eV below the conduction-band bottom.", "Counting from the valence-band top, the study from r²SCAN's energies, in the same gap, has (+1/0) at 0.22 eV; (0/−1) at 0.65 eV.", "At a charge of +1, it has 1 Be at 1.62 Å, 1 Ge at 1.88 Å and 1 Cd at 2.42 Å, where P had 1 Be at 2.22 Å, 2 Ge at 2.32 to 2.36 Å and 1 Cd at 2.50 Å (of which 1 Ge is now 3.09 Å away), and lies 0.5 Å off the site. At a charge of 0, with one unpaired electron and 49% of the atoms' spin on one Ge, it has 1 Be at 1.59 Å, 1 Ge at 1.87 Å and 1 Cd at 2.36 Å, where P had 1 Be at 2.22 Å, 2 Ge at 2.32 to 2.36 Å and 1 Cd at 2.50 Å (of which 1 Ge is now 3.16 Å away), and lies 0.7 Å off the site. At a charge of −1, it has 1 Be at 1.58 Å, 1 Ge at 1.85 Å and 1 Cd at 2.35 Å, where P had 1 Be at 2.22 Å, 2 Ge at 2.32 to 2.36 Å and 1 Cd at 2.50 Å (of which 1 Ge is now 3.09 Å away), and lies 0.9 Å off the site."], "on_the_method": {"known_error": "Twenty donors' levels were 0.13 eV from measured ones on average, but the eight deeper than 0.1 eV were 0.3 off and the worst 1.2."}}, "run_times": {"this_property": ["Our DFT code, r²SCAN single point (8 atoms, 75 k-points): 9 s on 4 vCPUs (Intel Xeon Platinum 8259CL).", "Our DFT code, HSE06 single point with band energies (8 atoms, 5×5×5 k-mesh, bands at 4 k-points): 77 s on 16 vCPUs (Intel Xeon).", "Our DFT code, r²SCAN single point with band energies (8 atoms, 128 k-points, bands at 4 k-points): 9 s on 4 vCPUs (Intel Xeon).", "Our DFT code, r²SCAN DFPT Γ-point phonons, permittivity and Born charges with their ground state (8 atoms, 5×5×5 k-mesh, further k-points of its own for the field's response): 23 s on 16 vCPUs (AMD EPYC).", "pydefect, finite-size charge corrections, 15 runs: 1 to 3 s each on 4 vCPUs (AMD EPYC), summing to 33 s.", "Its runs, timed or not, include those on the perfect crystal, and the semilocal search for the defect's structures."]}}